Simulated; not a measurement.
{"formula": "NaMnGe2Cl8", "space_group": "P-1", "property": "magnetic ground state among collinear orders", "method": {"name": "r²SCAN+U+rVV10 (U = 1.7 eV on Mn)", "program": "dft", "known_error": "On oxides and halides with a U in our tests, it told rightly whether a magnet has a net moment or is an antiferromagnet in 158 of 184, missed measured ordered moments by 0.3 μB on average, and gave an order to 10 of 11 that really have none. Its competing phases and elements may have used any of our builds. Put on one zero, their energies agreed within 0.13 meV per atom in nine of ten, but about one magnetic run in fifty ended in another state."}, "notes": ["The moments are spins alone, and a site's is that within a sphere whose radius is about 0.4 of its atom's shortest bond.", "A label such as Cl1 counts that element's sites, in the structure's order.", "In our tests on five chlorides and bromides, the gap in r²SCAN with a U was up to 1.5 eV too narrow."], "caution": "Some of these results are doubtful; see the notes after them.", "structure": {"cell": {"a": 5.935, "b": 6.599, "c": 7.73, "alpha": 92.76, "beta": 93, "gamma": 91.89}, "sites": [["Na", "1a", 0, 0, 0], ["Mn", "1b", 0, 0, 0.5], ["Ge", "2i", 0.4801, 0.5762, 0.2525], ["Cl", "2i", 0.1993, 0.1681, 0.3013], ["Cl", "2i", 0.2138, 0.7052, 0.4616], ["Cl", "2i", 0.2573, 0.6439, 0.0113], ["Cl", "2i", 0.2949, 0.1228, 0.7597]], "relaxed_in": "r²SCAN+U+rVV10 (U = 1.7 eV on Mn)", "starting_structure": "a calculated one from the Alexandria database"}, "values": {"magnetic_order": "antiferromagnetic", "kind_of_order_is_decided_in_this_method": true, "net_moment_μB_per_formula_unit": 0.0, "site_moments_μB": {"Mn": [3.91, -3.91], "Cl1": [0.03, -0.03], "Cl2": [0.04, -0.04]}, "list_of_orders": [{"order": "the ground state's order (spins opposed in none of the Mn–Mn pairs at 5.93 Å, all at 6.61 Å and all at 7.73 Å)", "energy_meV_per_magnetic_atom": -6.5}, {"order": "spins opposed in none of the Mn–Mn pairs at 5.93 Å, all at 6.61 Å and none at 7.73 Å", "energy_meV_per_magnetic_atom": -6.3}, {"order": "spins opposed in all of the Mn–Mn pairs at 5.93 Å, all at 6.61 Å and none at 7.73 Å", "energy_meV_per_magnetic_atom": -3.8}, {"order": "spins opposed in all of the Mn–Mn pairs at 5.93 Å, all at 6.61 Å and all at 7.73 Å", "energy_meV_per_magnetic_atom": -3.2}, {"order": "parallel spins", "energy_meV_per_magnetic_atom": 0}]}, "ground_state": {"method": "r²SCAN+U+rVV10", "program": "dft", "energy_above_hull_meV_per_atom": 129}, "notes_on_the_results": {"notes": ["By their coarse meshes of k-points, the list's energies can be several meV off.", "Spins are parallel out to 5.94 Å, and opposed in all of the Mn–Mn pairs at 6.60 Å and in all at 7.73 Å. The spins form alternating (0 1 −1) layers, 5.1 Å apart.", "This is the lowest state found from eight collinear starts. The list's distances and energies, per Mn, are from rougher runs with fewer k-points, on the structure relaxed from parallel spins. With the two compared states relaxed and with the full k-points, this state lies 6.9 meV per Mn below parallel spins. The list leaves out further states, from −0.2 up.", "The electrons with a U may settle in several states, and this is the lowest that a search found in this cell."]}}